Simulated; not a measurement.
{"material": "amorphous SiO₂/largely crystalline HfO₂ with an oxide layer of 75% Lu and 25% Nb", "family": "dipole layers between amorphous silica and largely crystalline hafnia", "design": {"dopant": "Lu", "codopant": "Nb", "share": 25}, "added_cations_1e14_per_cm2": {"Lu": 5.44, "Nb": 1.81}, "method": "Learned potentials made this structure. NEP89 quenched the two films, and PET-MAD relaxed them, and then, with every mass set to 25 u, melted the middle of the stack at 5000 K, held it at 3200 K for 4.5 ps, cooled it to 1400 K in 9 ps and then to 100 K, and relaxed it. r²SCAN at 500 eV (PAW, Γ point, dipole correction) then relaxed it for up to 12 steps, towards 0.12 eV/Å. Atoms tagged 0 stayed where the potentials put them, and those tagged 2 moved as one body. The undoped stacks' and crystalline oxides' values were calculated beforehand in the DFT code, with the same PAW files. A threshold shift is the vacuum step of a blank, which is the same stack with a layer of HfO₂, less this stack's.", "check_against_measurements": "This method missed its check: for six elements, differences between mean shifts were 0.32 V off, where 0.25 was allowed and predicting no change gives 0.44. That supports a large change's direction, and not its size. The other quantities are unchecked. No measured shift was compared for Lu. No measured shift was compared for Nb.", "limits": "There is no silicon channel, gate metal or fixed charge, and the layer was put at the interface by hand. The potentials have no explicit long-range electrostatics. PET-MAD's energies favour large dipoles more than r²SCAN's do, so it probably exaggerates differences between layers. The slab's free faces can set its gap. The melt's height is fixed by an assumed volume for each oxide, which the added thickness mostly repeats.", "note": "This is one small glass. Its step scatters from glass to glass by 0.6 to 1.2 V, depending on the layer, so only the mean of many is a prediction. A state's shares are as the DFT code divides it among the atoms, and another division would give other shares.", "zero_of_the_shifts": "The blank only adds HfO₂ to HfO₂, which should shift nothing, yet its vacuum step lies 0.26 ± 0.05 V from that of the stack with no layer, for an unknown cause. So the zero of these shifts is unsure by about that much, and those from the blank were mostly more negative than the measured ones. This layer's mean shift is negative from the blank and positive from the stack with no layer, so the calculation doesn't show which way it moves a threshold.", "threshold_shift_of_all_cells_V": {"mean": -0.088, "standard_error": 0.078, "cells": 126, "mean_from_the_stack_with_no_layer": 0.186}, "r2SCAN": {"vacuum_step_hafnia_less_silica_eV": -2.301, "slab_gap_eV": 2.975, "highest_filled_state_shares": {"O": 0.91, "Si": 0.03, "Hf": 0.0, "Lu": 0.06, "Nb": 0.0}, "lowest_empty_state_shares": {"O": 0.31, "Si": 0.01, "Hf": 0.02, "Lu": 0.0, "Nb": 0.66}, "threshold_shift_V": 1.533, "largest_force_left_eV_per_angstrom": 0.1, "dopants": {"Lu": {"effective_coordination_number": 5.49, "oxygen_bond_angstrom": 2.209, "share_of_its_oxygens_on_Si": 0.5, "share_of_its_oxygens_on_Hf": 0.46}, "Nb": {"effective_coordination_number": 4.41, "oxygen_bond_angstrom": 1.897, "share_of_its_oxygens_on_Si": 0.44, "share_of_its_oxygens_on_Hf": 0.33}}, "Si_O_Si_bridges": 41, "oxygens_on_one_Si": 14, "O_O_bonds": 0}, "structure_from_the_learned_potentials": {"cell_angstrom": [10.5, 10.5, 29.0], "elements": "O Si Si O O Si Si O O Si O O O O O O Si Si O O O O O Si O O O O O Si O O Si Si Si O O O O O Si O Si O O Si O Si O O O O O O Si Si Si O Si O Si O O O O O Si Si Si O O O O O Hf O O O O O Hf O Hf O Hf O O O O Hf O O O O O Hf O Hf Hf O Hf O O Hf Hf O O O O Hf O O Hf O O Hf Hf O Hf Hf O Hf Hf O O O Hf O O O O Hf O Hf O O Hf Hf O O O O O O O O O O O Lu O Lu O O Nb Lu O O Lu Lu O O O O Lu Nb", "tags": "1000100101101101111100110000111110100111001011001001100111001011001001112222122121212212112222211222212112121122122112121111112121122112221111111111111111111111111111", "positions_angstrom": [[8.516, 2.362, 10.529], [0.858, 0.258, 6.419], [0.683, 7.931, 6.072], [0.767, 7.976, 7.702], [6.25, 0.403, 11.834], [5.648, 7.048, 6.326], [1.409, 3.101, 6.485], [4.969, 5.244, 14.214], [6.904, 7.275, 5.274], [3.114, 1.563, 14.688], [0.207, 9.186, 12.359], [8.52, 2.298, 7.947], [10.353, 1.024, 16.402], [8.135, 7.622, 13.81], [2.857, 6.079, 7.791], [1.554, 1.053, 14.501], [3.406, 4.75, 14.442], [5.878, 0.053, 10.333], [5.833, 8.117, 12.647], [2.023, 8.844, 9.872], [10.346, 3.455, 6.226], [1.143, 9.414, 5.538], [3.18, 3.168, 14.379], [9.745, 8.785, 11.151], [4.306, 6.373, 5.67], [8.108, 4.556, 6.725], [7.948, 8.412, 7.358], [8.141, 2.042, 5.474], [8.189, 8.939, 11.573], [7.496, 2.477, 9.239], [9.996, 7.145, 10.942], [9.382, 3.308, 15.349], [5.099, 5.925, 15.717], [8.178, 8.204, 5.738], [7.345, 7.78, 12.376], [1.36, 10.481, 7.942], [1.685, 6.778, 5.544], [0.731, 2.874, 10.473], [6.616, 9.434, 9.378], [3.524, 5.3, 16.091], [8.206, 0.493, 6.027], [6.148, 6.028, 7.474], [8.944, 7.039, 15.057], [6.993, 0.261, 7.122], [0.596, 10.222, 18.431], [3.407, 8.55, 10.641], [1.627, 2.932, 8.072], [8.802, 3.104, 6.55], [10.06, 9.448, 9.687], [5.395, 8.51, 7.055], [6.852, 3.969, 8.977], [6.256, 1.452, 9.495], [3.638, 6.96, 10.155], [9.749, 0.4, 6.542], [2.838, 5.842, 6.197], [1.661, 3.74, 9.485], [8.852, 6.017, 10.613], [7.543, 6.418, 11.491], [6.639, 9.308, 7.791], [1.596, 1.596, 5.851], [9.799, 3.079, 11.24], [2.412, 4.269, 5.912], [1.22, 5.348, 9.559], [4.385, 9.808, 10.306], [9.667, 7.594, 5.548], [8.064, 9.692, 5.033], [2.832, 5.792, 9.372], [0.899, 9.18, 8.793], [7.376, 5.182, 8.043], [8.439, 5.954, 9.031], [2.272, 5.71, 13.898], [3.245, 4.212, 9.769], [4.489, 6.552, 22.156], [4.159, 8.301, 23.967], [3.011, 10.052, 23.541], [6.968, 4.802, 23.921], [8.332, 4.73, 20.097], [9.412, 8.305, 23.964], [7.011, 10.055, 21.961], [8.155, 5.646, 15.465], [0.347, 1.302, 22.434], [5.732, 2.819, 18.259], [5.604, 4.801, 22.442], [8.379, 8.439, 20.048], [3.014, 3.052, 23.538], [1.716, 4.807, 23.917], [5.884, 1.291, 20.324], [7.017, 6.546, 21.959], [5.944, 5.037, 16.791], [7.195, 10.16, 19.821], [4.487, 3.052, 22.148], [4.485, 10.055, 22.156], [9.738, 6.556, 22.151], [1.714, 1.302, 23.907], [9.412, 4.807, 23.967], [1.965, 9.961, 19.886], [5.78, 10.102, 18.228], [8.267, 6.552, 23.544], [5.602, 1.304, 22.446], [9.41, 1.298, 23.962], [8.265, 3.053, 23.549], [8.472, 10.039, 18.069], [1.761, 3.056, 21.954], [1.949, 2.987, 19.831], [4.494, 4.613, 18.476], [7.017, 3.053, 21.963], [3.124, 1.213, 19.826], [9.737, 3.056, 22.159], [0.605, 1.312, 20.304], [9.884, 1.297, 18.403], [9.731, 10.052, 22.146], [6.97, 8.302, 23.913], [9.881, 4.768, 18.771], [1.761, 10.049, 21.954], [1.766, 6.552, 21.954], [7.08, 3.047, 19.801], [7.378, 6.687, 19.822], [4.156, 1.307, 23.967], [4.594, 8.331, 18.787], [3.014, 6.551, 23.542], [3.124, 4.722, 20.053], [4.322, 1.274, 18.19], [2.057, 6.472, 19.808], [6.346, 7.371, 18.202], [0.608, 4.797, 20.362], [2.406, 8.489, 14.947], [0.352, 4.806, 22.44], [3.132, 8.265, 20.199], [1.718, 8.304, 23.911], [1.042, 5.834, 18.1], [0.604, 8.175, 20.077], [8.265, 10.051, 23.543], [6.968, 1.306, 23.922], [9.773, 8.419, 18.339], [5.834, 8.415, 20.377], [4.158, 4.798, 23.962], [0.351, 8.306, 22.436], [5.6, 8.303, 22.442], [8.956, 6.536, 18.448], [8.367, 1.445, 19.77], [5.817, 4.862, 20.035], [0.454, 3.028, 18.401], [3.221, 9.795, 18.112], [3.231, 3.08, 18.169], [4.161, 0.752, 13.795], [10.076, 2.528, 12.74], [8.362, 3.415, 17.86], [0.849, 8.242, 17.108], [3.413, 1.158, 16.284], [6.882, 8.921, 16.593], [3.142, 8.455, 12.236], [1.658, 10.082, 16.384], [0.0, 6.775, 14.75], [6.685, 2.827, 15.09], [7.701, 3.921, 16.081], [6.456, 1.044, 13.764], [8.632, 0.748, 14.227], [9.437, 4.648, 11.231], [1.672, 6.634, 16.121], [1.382, 7.687, 13.161], [5.224, 7.517, 15.72], [3.677, 6.566, 18.355], [6.104, 9.984, 15.039], [8.786, 8.074, 16.306], [4.476, 8.956, 13.967], [10.07, 1.734, 14.526]]}, "structure_after_r2SCAN": {"cell_angstrom": [10.5, 10.5, 29.0], "elements": "O Si Si O O Si Si O O Si O O O O O O Si Si O O O O O Si O O O O O Si O O Si Si Si O O O O O Si O Si O O Si O Si O O O O O O Si Si Si O Si O Si O O O O O Si Si Si O O O O O Hf O O O O O Hf O Hf O Hf O O O O Hf O O O O O Hf O Hf Hf O Hf O O Hf Hf O O O O Hf O O Hf O O Hf Hf O Hf Hf O Hf Hf O O O Hf O O O O Hf O Hf O O Hf Hf O O O O O O O O O O O Lu O Lu O O Nb Lu O O Lu Lu O O O O Lu Nb", "tags": "1000100101101101111100110000111110100111001011001001100111001011001001112222122121212212112222211222212112121122122112121111112121122112221111111111111111111111111111", "positions_angstrom": [[8.476, 2.355, 10.505], [0.858, 0.258, 6.419], [0.683, 7.931, 6.072], [0.767, 7.976, 7.702], [6.156, 0.425, 11.744], [5.648, 7.048, 6.326], [1.409, 3.101, 6.485], [4.7, 5.135, 14.014], [6.904, 7.275, 5.274], [2.879, 1.436, 14.547], [0.07, 9.255, 12.344], [8.52, 2.298, 7.947], [10.048, 0.914, 16.228], [7.88, 7.632, 13.718], [2.857, 6.079, 7.791], [1.325, 0.918, 14.352], [3.152, 4.621, 14.282], [5.794, 0.064, 10.256], [5.654, 8.135, 12.449], [1.983, 8.783, 9.873], [10.346, 3.455, 6.226], [1.143, 9.414, 5.538], [2.926, 3.046, 14.247], [9.645, 8.826, 11.116], [4.306, 6.373, 5.67], [8.108, 4.556, 6.725], [7.948, 8.412, 7.358], [8.141, 2.042, 5.474], [8.077, 8.939, 11.48], [7.467, 2.468, 9.211], [9.937, 7.165, 11.012], [9.114, 3.178, 15.207], [4.875, 5.802, 15.512], [8.178, 8.204, 5.738], [7.178, 7.798, 12.242], [1.36, 10.481, 7.942], [1.685, 6.778, 5.544], [0.695, 2.893, 10.459], [6.562, 9.422, 9.37], [3.31, 5.147, 15.941], [8.206, 0.493, 6.027], [6.148, 6.028, 7.474], [8.722, 6.992, 14.906], [6.993, 0.261, 7.122], [0.153, 10.14, 18.249], [3.384, 8.508, 10.605], [1.627, 2.932, 8.072], [8.802, 3.104, 6.55], [10.031, 9.44, 9.656], [5.395, 8.51, 7.055], [6.852, 3.969, 8.977], [6.206, 1.456, 9.424], [3.668, 6.937, 10.123], [9.749, 0.4, 6.542], [2.838, 5.842, 6.197], [1.65, 3.742, 9.48], [8.801, 6.033, 10.598], [7.448, 6.415, 11.412], [6.639, 9.308, 7.791], [1.596, 1.596, 5.851], [9.75, 3.097, 11.192], [2.412, 4.269, 5.912], [1.226, 5.359, 9.571], [4.307, 9.804, 10.261], [9.667, 7.594, 5.548], [8.064, 9.692, 5.033], [2.843, 5.773, 9.36], [0.899, 9.18, 8.793], [7.376, 5.182, 8.043], [8.448, 5.968, 9.01], [2.01, 5.592, 13.779], [3.237, 4.194, 9.759], [3.981, 6.484, 21.913], [3.651, 8.234, 23.724], [2.502, 9.984, 23.298], [6.46, 4.734, 23.678], [7.877, 4.638, 19.871], [8.904, 8.237, 23.721], [6.502, 9.988, 21.718], [7.982, 5.579, 15.295], [-0.161, 1.234, 22.192], [5.292, 2.789, 18.03], [5.095, 4.734, 22.199], [7.918, 8.38, 19.818], [2.505, 2.984, 23.296], [1.208, 4.74, 23.674], [5.347, 1.208, 20.036], [6.508, 6.478, 21.716], [5.728, 4.96, 16.592], [6.754, 10.078, 19.59], [3.978, 2.984, 21.905], [3.977, 9.987, 21.913], [9.23, 6.488, 21.908], [1.206, 1.234, 23.664], [8.903, 4.74, 23.724], [1.523, 9.88, 19.676], [5.371, 9.982, 18.002], [7.758, 6.485, 23.301], [5.093, 1.237, 22.203], [8.901, 1.23, 23.72], [7.757, 2.986, 23.306], [8.063, 9.973, 17.858], [1.253, 2.988, 21.712], [1.493, 2.926, 19.598], [4.041, 4.547, 18.205], [6.509, 2.985, 21.72], [2.631, 1.153, 19.669], [9.229, 2.988, 21.916], [0.102, 1.256, 20.076], [9.438, 1.217, 18.207], [9.223, 9.985, 21.903], [6.462, 8.234, 23.67], [9.438, 4.678, 18.531], [1.253, 9.982, 21.711], [1.257, 6.484, 21.711], [6.631, 2.999, 19.555], [6.939, 6.6, 19.6], [3.648, 1.239, 23.724], [4.142, 8.245, 18.568], [2.505, 6.484, 23.299], [2.671, 4.676, 19.79], [3.95, 1.203, 18.112], [1.579, 6.401, 19.557], [5.894, 7.255, 18.003], [0.138, 4.738, 20.129], [2.183, 8.395, 14.855], [-0.156, 4.739, 22.197], [2.676, 8.167, 19.976], [1.21, 8.236, 23.668], [0.604, 5.689, 17.851], [0.143, 8.096, 19.898], [7.756, 9.984, 23.3], [6.459, 1.239, 23.679], [9.392, 8.345, 18.132], [5.364, 8.338, 20.152], [3.65, 4.73, 23.719], [-0.157, 8.238, 22.193], [5.091, 8.236, 22.2], [8.552, 6.47, 18.294], [7.874, 1.368, 19.558], [5.349, 4.81, 19.796], [0.023, 2.941, 18.178], [2.816, 9.76, 17.967], [2.806, 2.983, 17.976], [3.942, 0.648, 13.653], [9.993, 2.547, 12.692], [7.949, 3.292, 17.657], [0.585, 8.131, 17.037], [3.155, 1.045, 16.135], [6.568, 8.798, 16.447], [2.988, 8.368, 12.171], [1.36, 9.977, 16.222], [-0.22, 6.772, 14.596], [6.376, 2.812, 14.858], [7.457, 3.841, 15.84], [6.242, 0.982, 13.674], [8.427, 0.649, 13.979], [9.387, 4.665, 11.21], [1.452, 6.564, 15.992], [1.157, 7.605, 12.987], [4.966, 7.395, 15.491], [3.173, 6.523, 18.058], [5.883, 9.894, 14.912], [8.529, 8.002, 16.173], [4.265, 8.869, 13.858], [9.861, 1.606, 14.362]]}, "run_times": ["melt and quench of 2 cells with the learned potential PET-MAD, 64 runs (166 atoms): 3,004 to 6,030 s each on 4 vCPUs (AMD EPYC).", "r²SCAN relaxation, 127 runs (166 atoms): 113 to 1,209 s each on 16 vCPUs (AMD EPYC, Intel Xeon).", "HSE06 single point, 4 runs (166 atoms): 428 to 587 s each on 16 vCPUs (AMD EPYC)."]}